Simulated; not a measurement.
{"formula": "Zr2Cu2In", "space_group": "P4_2/mnm", "property": "phonon spectrum", "method": {"name": "harmonic phonons by finite displacements in r²SCAN", "program": "The DFT code for the forces and phonopy 4.13 for the interpolation, with our own scripts for the force constants and sums", "known_error": "In our tests on crystals that r²SCAN makes magnetic metals, the highest optical frequency at Γ, without any longitudinal shift, was typically 4% from the measured one and at worst 19% (12 crystals), but it gave a stable ferromagnet (hcp Co) a large imaginary mode in two programs."}, "notes": ["The force constants are from frozen waves at 6 distinct wavevectors, on a superlattice that is at least 13 Å across.", "The electrons are smeared by 0.15 eV, which weakens any anomaly that comes from the Fermi surface.", "The sums over the modes are given whether or not the crystal survives to each temperature, and leave out anharmonicity, thermal expansion, the electrons' part and the spins' part.", "The k-points can move a metal's low modes far: in our tests a denser mesh raised one by half in one metal, and made a large imaginary one real in another.", "The spectrum is that of this magnetic state, and weak moments that the real metal lacks could hide an instability.", "An instability that the Fermi surface causes between the calculated wavevectors could be missed, as could a weak one to a uniform strain.", "The Debye temperature is that of a Debye spectrum with the same mean frequency, and can lie far from the usual one, which rests on the sound waves.", "The dispersion's lines are in the reciprocal axes of the conventional cell, and run from Γ up to the wave that doubles the primitive cell. A point with * is interpolated, which is least sure for the lowest branches, and can make a real mode imaginary."], "caution": "The crystal's structure or ground state is in some doubt; see the notes after the results.", "values": {"has_imaginary_modes": false, "highest_frequency_cm-1": 243, "optical_frequencies_at_gamma_cm-1": [75, 93, 98, 98, 98, 103, 103, 104, 110, 112, 112, 116, 116, 120, 121, 121, 123, 123, 126, 129, 132, 132, 132, 138, 138, 140, 147, 153, 157, 157, 159, 160, 165, 165, 165, 165, 165, 166, 173, 184, 188, 190, 190, 190, 195, 195, 196, 196, 206, 206, 211, 211, 219, 221, 232, 235, 243], "frequencies_at_zone_boundary_cm-1": {"X": [64, 64, 65, 65, 83, 83, 99, 99, 103, 103, 103, 103, 110, 110, 116, 116, 118, 118, 123, 123, 128, 128, 129, 129, 134, 134, 137, 137, 142, 142, 147, 147, 153, 153, 153, 153, 166, 166, 173, 173, 177, 177, 187, 187, 189, 189, 195, 195, 198, 198, 203, 203, 203, 203, 218, 218, 230, 230, 236, 236], "R": [69, 69, 70, 70, 83, 83, 93, 93, 102, 102, 107, 107, 112, 112, 118, 118, 122, 122, 124, 124, 128, 128, 131, 131, 138, 138, 142, 142, 144, 144, 151, 151, 154, 154, 155, 155, 163, 163, 167, 167, 170, 170, 179, 179, 192, 192, 193, 193, 197, 197, 204, 204, 207, 207, 216, 216, 228, 228, 237, 237], "Z": [69, 69, 71, 71, 87, 87, 93, 93, 100, 100, 102, 102, 112, 112, 112, 112, 115, 115, 128, 128, 131, 131, 132, 132, 137, 137, 138, 138, 143, 143, 146, 146, 158, 158, 158, 158, 167, 167, 167, 167, 182, 182, 184, 184, 184, 184, 191, 191, 196, 196, 204, 204, 207, 207, 210, 210, 227, 227, 239, 239], "A": [76, 76, 81, 81, 91, 91, 96, 96, 98, 98, 99, 99, 102, 102, 103, 103, 120, 120, 122, 122, 123, 123, 130, 130, 134, 134, 140, 140, 144, 144, 146, 146, 166, 166, 168, 168, 172, 172, 174, 174, 176, 176, 182, 182, 182, 182, 196, 196, 197, 197, 198, 198, 199, 199, 209, 209, 229, 229, 240, 240], "M": [77, 77, 80, 80, 80, 80, 80, 80, 91, 91, 111, 111, 115, 115, 117, 117, 122, 122, 123, 123, 125, 125, 126, 126, 139, 139, 141, 141, 144, 144, 148, 148, 157, 157, 160, 160, 164, 164, 168, 168, 172, 172, 183, 183, 189, 189, 198, 198, 201, 201, 205, 205, 206, 206, 212, 212, 231, 231, 238, 238]}, "dispersion_cm-1": {"(ζ, 0, 0)": {"ζ = 0": [0, 0, 0, 75, 93, 98, 98, 98, 103, 103, 104, 110, 112, 112, 116, 116, 120, 121, 121, 123, 123, 125, 129, 132, 133, 133, 138, 138, 140, 147, 153, 157, 157, 159, 160, 165, 165, 165, 165, 165, 166, 173, 184, 188, 190, 190, 190, 195, 195, 196, 196, 206, 206, 211, 211, 219, 221, 232, 235, 243], "ζ = 1/4*": [34, 35, 56, 76, 86, 89, 93, 100, 102, 103, 104, 105, 112, 113, 115, 116, 118, 119, 123, 127, 128, 129, 129, 130, 135, 135, 137, 137, 141, 144, 146, 149, 155, 159, 159, 162, 164, 167, 167, 170, 170, 174, 182, 185, 190, 192, 194, 194, 195, 197, 203, 204, 205, 209, 211, 220, 225, 232, 234, 241], "ζ = 1/2": [64, 64, 65, 65, 83, 83, 99, 99, 103, 103, 103, 103, 110, 110, 116, 116, 118, 118, 123, 123, 128, 128, 129, 129, 134, 134, 137, 137, 142, 142, 147, 147, 153, 153, 153, 153, 166, 166, 173, 173, 177, 177, 187, 187, 189, 189, 195, 195, 198, 198, 203, 203, 203, 203, 218, 218, 230, 230, 236, 236]}, "(ζ, ζ, 0)": {"ζ = 0": [0, 0, 0, 75, 93, 98, 98, 98, 103, 103, 104, 110, 112, 112, 116, 116, 120, 121, 121, 123, 123, 125, 129, 132, 133, 133, 138, 138, 140, 147, 153, 157, 157, 159, 160, 165, 165, 165, 165, 165, 166, 173, 184, 188, 190, 190, 190, 195, 195, 196, 196, 206, 206, 211, 211, 219, 221, 232, 235, 243], "ζ = 1/4*": [44, 48, 76, 79, 86, 87, 88, 93, 97, 102, 104, 107, 110, 112, 115, 116, 119, 119, 123, 124, 126, 131, 132, 132, 133, 133, 135, 136, 142, 144, 147, 151, 157, 157, 160, 162, 162, 167, 167, 168, 172, 175, 180, 184, 189, 193, 195, 196, 198, 199, 199, 202, 208, 209, 211, 218, 227, 233, 234, 240], "ζ = 1/2": [77, 77, 80, 80, 80, 80, 80, 80, 91, 91, 111, 111, 115, 115, 117, 117, 122, 122, 123, 123, 125, 125, 126, 126, 139, 139, 141, 141, 144, 144, 148, 148, 157, 157, 160, 160, 164, 164, 168, 168, 172, 172, 183, 183, 189, 189, 198, 198, 201, 201, 205, 205, 206, 206, 212, 212, 231, 231, 238, 238]}, "(0, 0, ζ)": {"ζ = 0": [0, 0, 0, 75, 93, 98, 98, 98, 103, 103, 104, 110, 112, 112, 116, 116, 120, 121, 121, 123, 123, 125, 129, 132, 133, 133, 138, 138, 140, 147, 153, 157, 157, 159, 160, 165, 165, 165, 165, 165, 166, 173, 184, 188, 190, 190, 190, 195, 195, 196, 196, 206, 206, 211, 211, 219, 221, 232, 235, 243], "ζ = 1/4*": [37, 37, 55, 79, 92, 95, 95, 101, 101, 103, 103, 103, 107, 112, 112, 112, 115, 115, 122, 126, 130, 132, 132, 133, 136, 136, 137, 140, 140, 143, 150, 156, 157, 157, 159, 163, 167, 167, 168, 168, 171, 171, 183, 186, 189, 190, 190, 195, 196, 196, 201, 204, 204, 210, 210, 218, 221, 233, 234, 242], "ζ = 1/2": [69, 69, 71, 71, 87, 87, 93, 93, 100, 100, 102, 102, 112, 112, 112, 112, 115, 115, 128, 128, 131, 131, 132, 132, 137, 137, 138, 138, 143, 143, 146, 146, 158, 158, 158, 158, 167, 167, 167, 167, 182, 182, 184, 184, 184, 184, 191, 191, 196, 196, 204, 204, 207, 207, 210, 210, 227, 227, 239, 239]}}, "density_of_states": {"bin_width_cm-1": 20, "percent_of_modes": [0, 0, 1, 5, 8, 14, 17, 12, 13, 13, 10, 6, 0]}, "mean_frequency_cm-1": 150, "mean_frequency_by_element_cm-1": {"Zr": 153, "Cu": 163, "In": 116}, "debye_temperature_of_the_mean_frequency_K": 287, "widest_gap_cm-1": 0, "zero_point_energy_meV_per_atom": 27.8, "vibrational_free_energy_meV_per_atom": {"50 K": 27, "100 K": 24, "200 K": 4, "298 K": -28, "600 K": -167, "1000 K": -411}, "vibrational_entropy_J_per_K_mol_atoms": {"50 K": 3.1, "100 K": 11.7, "200 K": 25.8, "298 K": 35.0, "600 K": 52.0, "1000 K": 64.7}, "isochoric_heat_capacity_J_per_K_mol_atoms": {"50 K": 7.6, "100 K": 17.1, "200 K": 22.5, "298 K": 23.8, "600 K": 24.7, "1000 K": 24.8}, "isochoric_specific_heat_at_298_K_J_per_g_K": 0.28, "mean_on_site_force_constant_N_per_m": {"Zr": 136, "Cu": 107, "In": 98}, "rms_displacement_along_one_axis_at_298_K_Å": {"Zr": 0.073, "Cu": 0.08, "In": 0.081}, "rms_displacement_along_one_axis_at_0_K_Å": {"Zr": 0.037, "Cu": 0.042, "In": 0.037}, "rms_displacement_by_axis_at_298_K_Å": {"Zr": {"c": 0.073, "perpendicular to c": 0.073}, "Cu": {"c": 0.084, "perpendicular to c": 0.077}, "In": {"c": 0.09, "perpendicular to c": 0.075}}}, "structure": {"cell": {"a": 7.221, "c": 6.842}, "sites": [["Zr", "4f", 0.1512, 0.1512, 0], ["Zr", "4g", 0.3079, 0.6921, 0], ["Cu", "8j", 0.3772, 0.3772, 0.2019], ["In", "4d", 0, 0.5, 0.25]], "relaxed_in": "r²SCAN", "starting_structure": "a calculated one from the Open Quantum Materials Database"}, "ground_state": {"method": "r²SCAN", "program": "dft", "energy_above_hull_meV_per_atom": 0, "magnetic_order": "ferromagnetic", "kind_of_order_is_decided_in_this_method": false}, "notes_on_the_results": {"notes": ["The zone's boundary is listed only where a wave doubles the cell. The softest mode there has 39% of its kinetic energy on Zr, 34% on In and 28% on Cu, and moves the atoms mostly perpendicular to c.", "The spectrum has no gap wider than 6 cm⁻¹.", "The forces are those of its calculated ferromagnetic order at 0 K.", "The remaining notes are on the crystal's structure and ground state.", "The magnetic order is undecided, since the lowest states are too close to rank with confidence. DFT often gives a metal weak moments that the real one lacks, so this one's may not be real."]}, "run_times": {"this_property": ["r²SCAN single point, 43 runs (spin-polarised): from 46 s (20 atoms, 256 k-points) to 19 min (40 atoms, 128 k-points) on 16 vCPUs, summing to 7.2 h.", "phonopy, phonon spectrum and thermal properties from given force constants (20 atoms): 3 s on 4 vCPUs (Intel Xeon).", "phonopy, phonon density of states from given force constants (20 atoms): 2 s on 4 vCPUs (Intel Xeon).", "phonopy, phonon dispersion from given force constants (20 atoms): 2 s on 4 vCPUs (Intel Xeon).", "Together these used 115 vCPU-hours."]}}